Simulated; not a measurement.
{"formula": "LaMgZn10", "space_group": "Pmmm", "property": "Bader charges", "method": {"name": "r²SCAN, with Bader's analysis of the density", "program": "our DFT code", "known_error": "In our tests on over 100 crystals, our DFT code's and VASP's mean charges of an element differed by 0.01 e in the median, and by about 0.3 e at most, in perchlorates, where our DFT code's match a calculation with all the electrons."}, "notes": ["Sites are numbered by element in the order of the structure's list, and are given only where an element's atoms differ by 0.05 e or more.", "A Bader charge is not an oxidation state: in a salt it's usually smaller, and in an alloy it also counts how the atoms share the space.", "Our own script averages the atoms' charges, and gives any maximum of the density on a bond between two like atoms of a non-metal or metalloid to those atoms.", "Electrons between the atoms, as in an electride, count as an atom's unless the density has a maximum there."], "values": {"mean_charges_e": {"La": 1.39, "Mg": 1.54, "Zn": -0.29}, "charges_of_unlike_sites_e": {"Zn1": -0.19, "Zn2": -0.28, "Zn3": -0.35, "Zn4": -0.39, "Zn5": -0.25}, "mean_basin_volumes_Å3": {"La": 22.4, "Mg": 7.8, "Zn": 17.3}}, "structure": {"cell": {"a": 4.253, "b": 5.174, "c": 9.249}, "sites": [["La", "1a", 0, 0, 0], ["Mg", "1g", 0, 0.5, 0.5], ["Zn", "1d", 0.5, 0, 0.5], ["Zn", "1f", 0.5, 0.5, 0], ["Zn", "2q", 0, 0, 0.3494], ["Zn", "2r", 0, 0.5, 0.1977], ["Zn", "4v", 0.5, 0.245, 0.2455]], "relaxed_in": "r²SCAN", "starting_structure": "a calculated one from the Alexandria database"}, "ground_state": {"method": "r²SCAN", "program": "our DFT code", "energy_above_hull_meV_per_atom": 71, "magnetic_order": "none"}, "run_times": {"this_property": ["Our DFT code, r²SCAN single point with Bader charges (12 atoms, 432 k-points): 51 s on 4 vCPUs (AMD EPYC)."]}}